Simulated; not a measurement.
{"formula": "Hf2N2Se", "space_group": "P-3m1", "property": "refractive index and optical absorption", "method": {"name": "r²SCAN by independent particles, moved to HSE06's gap, without excitons, local fields, phonons or spin–orbit coupling", "program": "dft", "known_error": "In our tests on 54 crystals with direct gaps over 1.2 eV, it missed the refractive index measured below the gap by 3% on average, while Abbe numbers were about a quarter too high, and absorption near the edge was often only half the measured."}, "notes": ["The onsets share the error of HSE06's gap. In our tests on 150 semiconductors to which it gave 1 to 4 eV, HSE06 missed the measured gap by 0.3 eV on average, and was up to about 1 eV too narrow in ionic ones."], "caution": "Some of these results are doubtful; see the notes after them.", "structure": {"cell": {"a": 3.611, "c": 6.631}, "sites": [["Hf", "2d", "1/3", "2/3", 0.3049], ["N", "2d", "1/3", "2/3", 0.6308], ["Se", "1a", 0, 0, 0]], "relaxed_in": "r²SCAN", "starting_structure": "a calculated one from the Materials Project"}, "values": {"refractive_index_at_long_wavelengths": 2.84, "electronic_permittivity": 8.06, "refractive_index_at_589_nm": 3.0, "refractive_index_at_589_nm_by_polarisation": {"across c": 2.97, "along c": 3.08}, "birefringence_at_long_wavelengths": 0.099, "birefringence_at_589_nm": 0.111, "abbe_number": null, "onset_of_direct_absorption_at_1_per_μm_eV": 3.33, "onset_above_band_gap_eV": 1.87, "onset_of_direct_absorption_at_10_per_μm_eV": 3.59, "direct_absorption_at_589_nm_per_μm": 0, "efficiency_of_an_ideal_solar_cell_0.5_μm_thick_by_direct_absorption_percent": 1.0}, "ground_state": {"method": "r²SCAN", "program": "dft", "energy_above_hull_meV_per_atom": 14, "magnetic_order": "none"}, "notes_on_the_results": {"notes": ["Every transition is moved up by 0.64 eV, which makes the least direct gap 2.83 eV, as in HSE06. The band gap in HSE06 is 1.45 eV, and without phonons nothing is absorbed between the two.", "The transition across r²SCAN's least direct gap, at K, is weak: its Kane energy 2|p|²/m is 0.08 eV, as a mean over polarisations (0.00 across c and 0.25 along c). The first transition at that point whose mean Kane energy is 1 eV or more lies 1.24 eV higher.", "Direct absorption that is under 1 per μm, but can still matter in a thick piece, begins at the least direct gap of 2.83 eV.", "Some polarisation reaches 1 per μm at 3.28 eV, and at 3.61 eV all of them do, a spread of 0.33 eV. By axis, it is first reached at 3.28 eV across c and 3.61 eV along c.", "Up to 10 eV, the mean ε₂, smoothed by 0.1 eV, has peaks of 14 at 5.8 eV and 8.1 at 9.0 eV.", "The mean index rises by 0.1398 from 656 to 486 nm, for an Abbe number of 14.3, which doesn't count, since with phonons the crystal would absorb some of that light across its indirect gap.", "Sunlight (AM1.5G) offers 30.8 mA/cm² above the band gap of 1.45 eV, of which a film 500 nm thick on a mirror, with no reflection at its front, absorbs 1.0 by direct transitions. With only the radiative loss of a perfect absorber with that gap, a film's efficiency would be 1.0%. With so indirect a gap a real film also absorbs with a phonon's help, as silicon does, and could be far more efficient.", "Spin–orbit coupling, which is left out, narrows the band gap by 0.17 eV, but hardly changes the least direct one.", "The remaining notes are on the crystal's structure and ground state.", "The crystal lies 14 meV per atom above another structure of this formula, one built by analogy with a form of Zr₂N₂Se, in space group P6_3/mmc.", "At its size, the gap in r²SCAN is typically 20 to 40% too narrow, by our tests, and can be under half the real one."]}, "run_times": {"this_property": ["HSE06 single point with band energies (5 atoms, 243 k-points, bands at 1 k-point): 11 s on 16 vCPUs (AMD EPYC).", "r²SCAN single point with independent-particle optics, 2 runs (5 atoms, 576 k-points): 9 s (1 k-point for the optics, 19 empty bands) and 3.1 min (27 empty bands, k·p interpolation between the k-points) on 4 vCPUs (AMD EPYC).", "Together these used 16 vCPU-minutes."]}}